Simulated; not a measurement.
{"film": "amorphous ZnSnO₃", "guest": "Cu", "charge": "+2", "method": "Plane-wave PAW DFT in our DFT code, at Γ, in fixed periodic cells with one added atom of the guest. Many starts were proposed by a learned potential, and r²SCAN found every structure here, with a cutoff of 330 eV, coarse grids and a held total spin. Energies are single points at those structures, with a free spin and the program's search for lower electronic states, in r²SCAN, r²SCAN+rVV10 and PBEsol at 570 eV, and in HSE06 and DD-PBE0 at 510 eV. (The cutoffs are smooth, and the program's warnings quote their upper ends, 10% higher.) Another method may prefer another site, spin or path than r²SCAN's. DD-PBE0 is PBE0 with 1/ε∞ of exact exchange, here 0.24. A full shell with a wide gap was tested for a magnetic state only in r²SCAN. There is no spin–orbit coupling, and no thermal or zero-point term. A cell's highest filled and lowest empty Kohn–Sham levels are given where they lie at the guest, shifted for its images, which can put them outside the gap.", "cells": "The film is modelled by 6 periodic cells, with no surface, which were chosen from 8 for a low energy and a wide gap. First the learned potential PET-MAD-S 1.6 quenched them from the melt at a median rate of about 60 K/ps, with springs to keep hot anions from pairing. r²SCAN, in an earlier build of our DFT code, then aged each by keeping whichever of over 100 local disturbances lowered it, and r²SCAN+rVV10 relaxed it to zero stress. This record uses 2 of them.", "check_against_measurements": "This film and charge haven't been checked. In the method's main check, which it missed, singly charged ions' barriers in SiO₂ and As₂Se₃ were about a quarter too low. Six looser comparisons were from 56% too low to 31% too high, and four disputed or doubtful measurements were missed by factors of 2 to 9.", "known_errors": "Cells' barriers scatter by a median 21% of their mean. A missed chain leaves a barrier too high, and a missed site too low. Searched twice as hard from another seed, 11 barriers under 2.8 eV moved by a mean of 7% (37% at worst). Higher ones are usually too high: 11 moved by a mean of 12% (39% at worst), mostly downwards. The RPA, at r²SCAN's structures, differed from 113 full shells' barriers by a mean of 4%, and VASP's r²SCAN from 14 barriers by 1%. In cells four times as large, 9 barriers at charge +1 moved by a mean of 1.4%, and 3 other saddles weren't found again. Real films have rarer and deeper traps, and other defects, than a few small cells do.", "film_alone": {"atoms_in_a_cell": {"O": 63, "Sn": 21, "Zn": 21}, "density_g_per_cm3": 6.42, "r²SCAN_permittivity_at_Γ_as_a_median_of_three_cells": {"static": 15.03, "optical": 4.12}, "gap_at_Γ_eV": {"r²SCAN": 1.27, "r²SCAN+rVV10": 1.23, "PBEsol": 0.72, "HSE06": 2.41, "DD-PBE0": 3.04}}, "definitions": "A cell's barrier is the highest top on the lowest chain of hops found that takes the guest from its lowest site to a site at least 10 Å away, and counts from the lowest site. The search, in r²SCAN, pulled the guest from the low sites in many directions, ran elastic bands between some of them, converged the saddles that mattered, and relaxed to both sides of each. The other methods were run only at the first site and r²SCAN's one or two highest tops, so they can miss their own highest. It's that atom's own barrier, with no field and no other defect. The charge is the whole cell's, and the barrier has no correction for its images. The film's strain energy is that of its atoms as they stand, with the guest taken away, over the untouched film. Its lasting change compares the last site with the first, each emptied and relaxed. Two of the film's atoms count as bonded up to 0.33 Å over their covalent radii's sum, unless both are Si, Ge, B or P and they share two or more N, O or C neighbours. A bond is listed as broken or made only if their distance also changes by over 0.5 Å, and a metal's contacts with metals, Si or Ge aren't listed.", "this_charge's_mean_energy_over_the_stablest_at_mid-gap_eV": {"r²SCAN": 0.0, "HSE06": 0.0}, "mean_barrier_eV": {"r²SCAN": 1.72, "r²SCAN+rVV10": 1.72, "PBEsol": 1.61, "HSE06": 1.9, "DD-PBE0": 1.89}, "methods_spread_percent_of_r²SCAN's": 17, "methods_agree_on_the_cells'_order": true, "rates": {"about": "log₁₀ of the rate a second of such a move, from each method's mean barrier, with an assumed prefactor of 10¹³ a second, no field, and the film and the charge unchanged. An error of 0.2 eV is 1.5 powers of ten at 400 °C.", "100 °C": {"r²SCAN": -10.2, "r²SCAN+rVV10": -10.2, "PBEsol": -8.7, "HSE06": -12.7, "DD-PBE0": -12.5, "r²SCAN's_slowest_and_fastest_cells": [-11.6, -8.8]}, "400 °C": {"r²SCAN": 0.1, "r²SCAN+rVV10": 0.1, "PBEsol": 0.9, "HSE06": -1.2, "DD-PBE0": -1.2, "r²SCAN's_slowest_and_fastest_cells": [-0.6, 0.9]}}, "by_cell": {"cell 1": {"search": "6 paths that a learned potential proposed, 209 pulls and 14 bands met 110 sites and 31 converged saddles, in 8,008 force calls, of which the last 3,741 gained little or nothing.", "barrier_eV": {"r²SCAN": 1.82, "r²SCAN+rVV10": 1.82, "PBEsol": 1.63, "HSE06": 2.07, "DD-PBE0": 2.06}, "r²SCAN": {"lowest_site": {"film's_bonds_changed": "none", "neighbours_Å": "O 1.90, O 1.97, O 2.04, O 2.06, O 2.41, O 2.41", "guest's_Bader_charge_e": 1.19, "cell's_moment_μB": 1.0, "guest's_Hirshfeld_moment_μB": 0.67, "film's_strain_energy_eV": 1.93, "atoms_within_3.6_Å_of_the_guest_xyz": "O -1.56 0.40 1.01; O 1.03 -0.85 -1.45; O -0.36 -1.90 0.68; O 1.69 1.02 0.59; O -0.62 1.96 -1.26; O -1.72 -0.66 -1.56; Sn -2.40 -1.54 0.13; Sn 2.78 0.15 -0.97; O 2.57 -1.40 0.57; Sn -1.77 2.39 0.43; Sn 1.17 -2.77 -0.26; O 0.53 -0.31 3.12; Sn -0.31 -1.34 -2.95; Sn 2.33 0.15 2.41; Zn -0.48 -2.09 2.78; Sn -2.37 1.11 -2.38"}, "highest_top": {"distance_from_the_lowest_site_Å": 5.5, "film's_bonds_changed_since_then": {"broken": {"Zn–O": 3}, "made": {"Zn–O": 2}}, "neighbours_Å": "O 1.83, O 1.83, O 2.13, Zn 2.63, Zn 2.77", "guest's_Bader_charge_e": 1.05, "cell's_moment_μB": 1.0, "guest's_Hirshfeld_moment_μB": 0.57, "lowest_empty_level": {"over_the_film's_valence_edge_eV": 0.19, "share_on_the_guest": 0.53}, "film's_strain_energy_eV": 3.52, "atoms_within_3.6_Å_of_the_guest_xyz": "O -1.04 -0.61 1.37; O 0.56 1.33 -1.13; O 0.36 -2.08 -0.30; O 0.07 2.10 1.52; O -0.84 -0.67 -2.37; O 1.66 -0.63 1.91; Zn -2.31 0.16 -1.25; Zn 2.54 -1.10 0.21; Sn 0.26 0.57 2.71; Zn -1.57 -2.34 0.16; Zn 0.75 -1.96 -2.26; Sn 0.24 0.96 -3.07; Sn 0.80 3.14 -0.02; O 2.71 -1.56 -1.68"}, "hops": [{"top_eV": 1.56, "neighbours_at_the_top_Å": "O 1.85, O 1.91, O 2.01, O 2.02, O 2.48", "next_site_eV": 0.41, "neighbours_there_Å": "O 1.82, O 1.95, O 1.98, O 2.04, O 2.50", "guest_moves_Å": 5.7, "film's_largest_move_Å": 1.0, "lesser_sites_passed": 4}, {"top_eV": 1.06, "neighbours_at_the_top_Å": "O 1.77, O 1.95, O 1.96, O 2.47, O 2.55, Zn 2.56", "next_site_eV": 0.54, "neighbours_there_Å": "O 1.86, O 1.87, O 2.14, O 2.19, O 2.26, Zn 2.39", "guest_moves_Å": 2.5, "film's_largest_move_Å": 0.9, "lesser_sites_passed": 2}, {"top_eV": 1.4, "neighbours_at_the_top_Å": "O 1.83, O 1.83, O 1.95, O 2.37, Sn 2.55", "next_site_eV": 0.37, "neighbours_there_Å": "O 1.87, O 1.90, O 1.96, O 1.97, Zn 2.43", "guest_moves_Å": 3.8, "film's_largest_move_Å": 1.4, "lesser_sites_passed": 3}, {"top_eV": 1.82, "neighbours_at_the_top_Å": "O 1.83, O 1.83, O 2.13, Zn 2.63, Zn 2.77", "next_site_eV": 0.53, "neighbours_there_Å": "O 1.87, O 1.92, O 1.95, O 1.97, Zn 2.85", "guest_moves_Å": 3.6, "film's_largest_move_Å": 1.4, "lesser_sites_passed": 3}, {"top_eV": 1.65, "neighbours_at_the_top_Å": "O 1.90, O 1.91, O 1.91, O 2.27, Zn 2.34", "next_site_eV": 0.59, "neighbours_there_Å": "O 1.89, O 1.97, O 2.02, O 2.20, O 2.54", "guest_moves_Å": 3.2, "film's_largest_move_Å": 1.8, "lesser_sites_passed": 2}, {"top_eV": 1.46, "neighbours_at_the_top_Å": "O 1.91, O 2.04, O 2.04, O 2.36, O 2.46", "next_site_eV": 0.82, "neighbours_there_Å": "O 1.87, O 1.91, O 1.97, O 2.28, O 2.44, Zn 2.65", "guest_moves_Å": 4.8, "film's_largest_move_Å": 1.4, "lesser_sites_passed": 3}], "film's_bonds_changed_at_the_end": {"broken": {"Zn–O": 1}, "made": {"Sn–O": 1}}, "lasting_change_in_the_film_eV": 0.0}}, "cell 2": {"search": "6 paths that a learned potential proposed, 206 pulls and 12 bands met 107 sites and 22 converged saddles, in 7,624 force calls, of which the last 3,790 gained little or nothing.", "barrier_eV": {"r²SCAN": 1.61, "r²SCAN+rVV10": 1.63, "PBEsol": 1.59, "HSE06": 1.74, "DD-PBE0": 1.73}, "r²SCAN": {"lowest_site": {"film's_bonds_changed": {"broken": {"Zn–O": 3, "Sn–O": 2}, "made": {"Sn–O": 2, "Zn–O": 2}}, "neighbours_Å": "O 1.86, O 1.92, O 1.94, O 1.98, O 2.35", "guest's_Bader_charge_e": 1.15, "cell's_moment_μB": 1.0, "guest's_Hirshfeld_moment_μB": 0.62, "highest_filled_level": {"over_the_film's_valence_edge_eV": 0.46, "share_on_the_guest": 0.36}, "film's_strain_energy_eV": 3.31, "atoms_within_3.6_Å_of_the_guest_xyz": "O 1.04 -1.54 -0.19; O -1.31 -0.87 -1.10; O 1.48 0.45 1.17; O -0.50 1.92 0.07; O -1.45 0.08 1.84; Sn 0.24 -1.95 -1.95; Zn 0.33 -0.11 2.96; Sn -2.30 1.73 1.10; Sn 1.27 2.46 1.37; Zn 0.83 -2.93 1.22; Zn 2.66 1.63 -1.53; Sn 3.25 -0.66 1.09; Zn -2.76 -0.25 -2.16; O 2.60 -0.05 -2.37; O -0.05 -2.09 2.83"}, "highest_top": {"distance_from_the_lowest_site_Å": 3.8, "film's_bonds_changed_since_then": {"broken": {"Zn–O": 4, "Sn–O": 1}, "made": {"Zn–O": 5, "Sn–O": 1}}, "neighbours_Å": "O 1.86, O 1.99, O 2.04, O 2.17, Zn 2.50, Zn 2.53, O 2.57", "guest's_Bader_charge_e": 1.11, "cell's_moment_μB": 1.0, "guest's_Hirshfeld_moment_μB": 0.6, "lowest_empty_level": {"over_the_film's_valence_edge_eV": 0.71, "share_on_the_guest": 0.44}, "film's_strain_energy_eV": 3.1, "atoms_within_3.6_Å_of_the_guest_xyz": "O 1.15 1.45 0.25; O -1.82 0.78 -0.18; O 1.62 -0.86 -0.91; O -0.59 -2.09 0.07; Zn 1.17 -2.08 0.76; Zn -1.97 -1.18 -1.07; O -0.44 0.28 2.52; Zn -1.53 1.65 1.61; Zn 0.67 2.44 -1.30; Sn 3.11 0.53 -0.59; O -0.45 1.76 -2.73; O -1.37 -1.24 -2.88; Zn -0.01 0.03 -3.44; O -2.61 -1.67 1.76"}, "hops": [{"top_eV": 1.19, "neighbours_at_the_top_Å": "O 1.83, O 1.87, O 2.03, O 2.10, Zn 3.04", "next_site_eV": 0.57, "neighbours_there_Å": "O 1.91, O 1.92, O 1.97, O 2.01", "guest_moves_Å": 2.7, "film's_largest_move_Å": 2.7, "lesser_sites_passed": 1}, {"top_eV": 1.61, "neighbours_at_the_top_Å": "O 1.86, O 1.99, O 2.04, O 2.17, Zn 2.50, Zn 2.53, O 2.57", "next_site_eV": 1.07, "neighbours_there_Å": "O 1.96, O 2.00, O 2.02, O 2.07, O 2.28, Zn 2.45, Zn 2.52, Zn 2.73", "guest_moves_Å": 2.8, "film's_largest_move_Å": 1.4, "lesser_sites_passed": 1}, {"top_eV": 1.38, "neighbours_at_the_top_Å": "O 1.85, O 1.88, O 2.01, O 2.25, Zn 2.51", "next_site_eV": 0.61, "neighbours_there_Å": "O 1.82, O 1.85, O 1.98, O 2.04", "guest_moves_Å": 1.9, "film's_largest_move_Å": 0.5}, {"top_eV": 1.59, "neighbours_at_the_top_Å": "O 1.87, O 1.91, O 1.97, O 2.51", "next_site_eV": 0.69, "neighbours_there_Å": "O 1.85, O 2.00, O 2.04, O 2.18, O 2.36", "guest_moves_Å": 2.7, "film's_largest_move_Å": 1.5, "lesser_sites_passed": 2}, {"top_eV": 1.57, "neighbours_at_the_top_Å": "O 1.96, O 1.98, O 1.99, O 2.10, O 2.38, Zn 2.48", "next_site_eV": 1.0, "neighbours_there_Å": "O 1.93, O 1.97, O 2.08, O 2.09, O 2.45, O 2.58", "guest_moves_Å": 2.1, "film's_largest_move_Å": 1.8, "lesser_sites_passed": 4}, {"top_eV": 1.6, "neighbours_at_the_top_Å": "O 1.96, O 2.01, O 2.04, O 2.04, Zn 2.38", "next_site_eV": 0.78, "neighbours_there_Å": "O 1.85, O 1.88, O 2.06, O 2.16", "guest_moves_Å": 2.1, "film's_largest_move_Å": 2.6, "lesser_sites_passed": 2}], "film's_bonds_changed_at_the_end": {"broken": {"Sn–O": 2, "Zn–O": 5}, "made": {"Zn–O": 6, "Sn–O": 2}}, "lasting_change_in_the_film_eV": 0.03}}}, "run_times": ["further relaxations at one charge, in r²SCAN at the searches' cutoff, in our DFT code, 2 runs (106 atoms): 1,507 to 1,936 s each on 16 vCPUs (Intel Xeon, Intel Xeon 6975P-C).", "a stretch of the search for hops, in r²SCAN at the searches' cutoff, in our DFT code, 7 runs (106 atoms): 3,788 to 8,796 s each on 16 vCPUs (AMD EPYC, AMD EPYC 9755, Intel Xeon, Intel Xeon 6975P-C).", "searches for saddles and their ends with a learned potential, and not DFT, 4 runs (106 atoms): 436 to 636 s each on one shared H100.", "saddles from proposed paths, in r²SCAN at the searches' cutoff, in our DFT code, 2 runs (106 atoms): 3,731 to 6,333 s each on 16 vCPUs (Intel Xeon).", "a stretch of the search for hops, in r²SCAN at the searches' cutoff, in our DFT code (106 atoms): 554 s on one H100.", "bands that could complete a lower chain, in r²SCAN at the searches' cutoff, in our DFT code, 2 runs (106 atoms): 55 s each on one H100.", "single points in r²SCAN, with the search for lower states, in our DFT code, 7 runs (105 to 106 atoms): 53 to 1,725 s each on 8 vCPUs (AMD EPYC, Intel Xeon).", "single points in r²SCAN, then r²SCAN+rVV10, then PBEsol, with the search for lower states, in our DFT code, 6 runs (106 atoms): 167 to 522 s each on 8 vCPUs (AMD EPYC, Intel Xeon).", "single points in HSE06, then DD-PBE0, with the search for lower states, in our DFT code, 6 runs (106 atoms): 27 to 41 s each on one H100.", "relaxations of the film with the guest taken out, in r²SCAN at the searches' cutoff, in our DFT code, 2 runs (105 atoms): 1,003 to 1,202 s each on 4 vCPUs (Intel Xeon)."]}